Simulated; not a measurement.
{"formula": "AlN", "space_group": "F-43m", "property": "cell", "units": {"volume": "Å³ per atom", "a": "Å"}, "notes": ["A calculated cell leaves out zero-point and thermal expansion, unless its method names them.", "The starting structure is a calculated one from the Materials Cloud three-dimensional crystals database, as copied in the data set Massive Atomic Diversity, with 2 atoms in the primitive cell.", "A method without structure_from relaxed the crystal itself. Its time sums all of its runs on this crystal, with any search of magnetic orders. A method with structure_from starts from that ground state, whose runs its time leaves out, and so does one with relaxed_again_from, which then relaxes the crystal by its own method. Runs on elements and free atoms, which many crystals share, are mostly left out too. Machines differ, so like runs' times can differ severalfold. K-points are counted before symmetry."], "calculated": {"the local density approximation": [{"method": "LDA", "program": "our DFT code", "values": {"volume": 10.23, "a": 4.342}, "vCPU_hours": 0.0078, "longest_run": "Our DFT code, LDA single point (2 atoms, 432 k-points, spin-polarised): 2 s on 4 vCPUs (Intel Xeon)"}], "GGAs": [{"method": "AM05", "program": "VASP 6.6.1", "values": {"volume": 10.49, "a": 4.379}}, {"method": "BLYP", "program": "our DFT code", "values": {"volume": 10.83, "a": 4.425}, "vCPU_hours": 0.01, "longest_run": "Our DFT code, BLYP relaxation (2 atoms, 432 k-points, 5 steps): 3 s on 4 vCPUs (AMD EPYC)"}, {"method": "PBE", "program": "our DFT code", "values": {"volume": 10.67, "a": 4.403}, "vCPU_hours": 0.0067, "longest_run": "Our DFT code, PBE single point (2 atoms, 432 k-points, spin-polarised): 1 s on 4 vCPUs (Intel Xeon)"}, {"method": "PBEsol", "program": "our DFT code", "values": {"volume": 10.49, "a": 4.378}, "vCPU_hours": 0.011, "longest_run": "Our DFT code, PBEsol relaxation (2 atoms, 432 k-points, 4 steps): 4 s on 4 vCPUs (Intel Xeon)"}, {"method": "revPBE", "program": "our DFT code", "values": {"volume": 10.82, "a": 4.424}, "vCPU_hours": 0.0089, "longest_run": "Our DFT code, revPBE relaxation (2 atoms, 432 k-points, 5 steps): 2 s on 4 vCPUs (Intel Xeon)"}, {"method": "RPBE", "program": "our DFT code", "values": {"volume": 10.87, "a": 4.43}, "vCPU_hours": 0.011, "longest_run": "Our DFT code, RPBE relaxation (2 atoms, 432 k-points, 5 steps): 3 s on 4 vCPUs (AMD EPYC)"}], "GGAs with dispersion forces": [{"method": "BEEF-vdW", "program": "VASP 6.6.1", "values": {"volume": 10.69, "a": 4.405}}, {"method": "optB86b-vdW", "program": "VASP 6.6.1", "values": {"volume": 10.58, "a": 4.39}}, {"method": "optB88-vdW", "program": "VASP 6.6.1", "values": {"volume": 10.61, "a": 4.395}}, {"method": "PBE+D3", "program": "our DFT code", "values": {"volume": 10.45, "a": 4.372}, "vCPU_hours": 0.0078, "longest_run": "Our DFT code, PBE+D3 single point (2 atoms, 432 k-points, spin-polarised): 1 s on 4 vCPUs (Intel Xeon)"}, {"method": "rev-vdW-DF2", "program": "VASP 6.6.1", "values": {"volume": 10.58, "a": 4.391}}, {"method": "revPBE+D3", "program": "our DFT code", "values": {"volume": 10.37, "a": 4.361}, "vCPU_hours": 0.012, "longest_run": "Our DFT code, revPBE+D3 relaxation (2 atoms, 432 k-points, 4 steps): 4 s on 4 vCPUs (Intel Xeon)"}, {"method": "rVV10", "program": "VASP 6.6.1", "values": {"volume": 10.76, "a": 4.416}}, {"method": "vdW-DF-cx", "program": "VASP 6.6.1", "values": {"volume": 10.56, "a": 4.388}}, {"method": "vdW-DF2", "program": "VASP 6.6.1", "values": {"volume": 10.94, "a": 4.44}}, {"method": "vdW-DF3-opt2", "program": "VASP 6.6.1", "values": {"volume": 10.55, "a": 4.386}}], "meta-GGAs": [{"method": "LAK", "program": "VASP 6.6.1", "values": {"volume": 10.5, "a": 4.379}}, {"method": "MS2", "program": "VASP 6.6.1", "values": {"volume": 10.39, "a": 4.364}}, {"method": "OFR2", "program": "VASP 6.6.1", "values": {"volume": 10.5, "a": 4.38}}, {"method": "revTPSS", "program": "VASP 6.6.1", "values": {"volume": 10.53, "a": 4.384}}, {"method": "r²SCAN", "program": "our DFT code", "values": {"volume": 10.43, "a": 4.37}, "vCPU_hours": 0.014, "longest_run": "Our DFT code, r²SCAN relaxation (2 atoms, 432 k-points, 4 steps): 4 s on 4 vCPUs (Intel Xeon)"}, {"method": "r²SCAN+D3", "program": "our DFT code", "values": {"volume": 10.33, "a": 4.356}, "vCPU_hours": 0.014, "longest_run": "Our DFT code, r²SCAN+D3 relaxation (2 atoms, 432 k-points, 4 steps): 5 s on 4 vCPUs (Intel Xeon)"}, {"method": "r²SCAN+D4", "program": "our DFT code", "values": {"volume": 10.35, "a": 4.358}, "vCPU_hours": 0.01, "longest_run": "Our DFT code, r²SCAN+D4 single point (2 atoms, 432 k-points, spin-polarised): 3 s on 4 vCPUs (AMD EPYC)"}, {"method": "r²SCAN+rVV10", "program": "our DFT code", "values": {"volume": 10.39, "a": 4.365}, "vCPU_hours": 0.018, "longest_run": "Our DFT code, r²SCAN+rVV10 single point (2 atoms, 432 k-points, spin-polarised): 4 s on 4 vCPUs (AMD EPYC)"}, {"method": "r²SCAN-L", "program": "VASP 6.6.1", "values": {"volume": 10.4, "a": 4.366}}, {"method": "SCAN", "program": "VASP 6.6.1", "values": {"volume": 10.37, "a": 4.361}}], "hybrid functionals": [{"method": "B3LYP", "program": "our DFT code", "values": {"volume": 10.54, "a": 4.385}, "vCPU_hours": 0.063, "longest_run": "Our DFT code, B3LYP relaxation (2 atoms, 5×5×5 k-mesh, 4 steps): 6 s on 16 vCPUs (Intel Xeon)"}, {"method": "HSE06", "program": "our DFT code", "values": {"volume": 10.4, "a": 4.365}, "vCPU_hours": 0.069, "longest_run": "Our DFT code, r²SCAN relaxation (2 atoms, 432 k-points, 4 steps): 4 s on 4 vCPUs (Intel Xeon)"}, {"method": "HSE06+D3", "program": "our DFT code", "values": {"volume": 10.16, "a": 4.332}, "vCPU_hours": 0.059, "longest_run": "Our DFT code, HSE06+D3 relaxation (2 atoms, 5×5×5 k-mesh, 4 steps): 5 s on 16 vCPUs (Intel Xeon)"}, {"method": "HSEsol", "program": "our DFT code", "values": {"volume": 10.28, "a": 4.348}, "vCPU_hours": 0.099, "longest_run": "Our DFT code, HSEsol relaxation (2 atoms, 5×5×5 k-mesh, 4 steps): 15 s on 16 vCPUs (AMD EPYC)"}, {"method": "PBE0", "program": "our DFT code", "values": {"volume": 10.39, "a": 4.365}, "vCPU_hours": 0.077, "longest_run": "Our DFT code, PBE0 single point with band energies (2 atoms, 6×6×6 k-mesh, bands at 1 k-point): 9 s on 16 vCPUs (AMD EPYC)"}, {"method": "r²SCAN0", "program": "our DFT code", "values": {"volume": 10.27, "a": 4.347}, "vCPU_hours": 0.051, "longest_run": "Our DFT code, r²SCAN relaxation (2 atoms, 432 k-points, 4 steps): 4 s on 4 vCPUs (Intel Xeon)"}, {"method": "r²SCANh", "program": "our DFT code", "values": {"volume": 10.36, "a": 4.361}, "vCPU_hours": 0.086, "longest_run": "Our DFT code, r²SCANh single point with band energies (2 atoms, 6×6×6 k-mesh, bands at 1 k-point): 9 s on 16 vCPUs (Intel Xeon)"}]}}